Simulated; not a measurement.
{"formula": "Y2GeO5", "space_group": "C2/c", "property": "shifts of the vibrations at Γ with pressure", "method": {"name": "harmonic modes at Γ, from force constants by perturbation theory in r²SCAN, in cells with 2% less and more volume, with the shape and atoms relaxed", "program": "The DFT code, with our own scripts for the modes and their slopes", "known_error": "In our tests on 14 insulators without moments, half of 62 measured slopes, all under 10 cm⁻¹ per GPa, were met within 0.4, and nine in ten within 1.1."}, "notes": ["A Grüneisen parameter is −d ln ν/d ln V, and a slope is that times the frequency over the bulk modulus, both at zero pressure and 0 K.", "In our tests, two codes' Grüneisen parameters differed by up to 0.15 for lines above 170 cm⁻¹, and mostly by up to 0.4 for those from 90 to 150, and none under 90 was compared. For a line near 90 cm⁻¹ that pressure softens fast, they were −5.9 and −4.4.", "Polar modes are taken at their transverse frequencies.", "The cell's angles change too, so the axes' changes needn't add up to the volume's.", "The remaining notes are on the crystal's structure and ground state.", "The gap in r²SCAN is typically 20 to 30% too narrow, by our tests."], "structure": {"cell": {"a": 14.874, "b": 6.837, "c": 10.466, "beta": 121.89}, "sites": [["Y", "8f", 0.0351, 0.2422, 0.4648], ["Y", "8f", 0.1376, 0.1281, 0.837], ["Ge", "8f", 0.1847, 0.4056, 0.3086], ["O", "8f", 0.0168, 0.0973, 0.8973], ["O", "8f", 0.0841, 0.4958, 0.1344], ["O", "8f", 0.1167, 0.2028, 0.3232], ["O", "8f", 0.1965, 0.1541, 0.6757], ["O", "8f", 0.2042, 0.4259, 0.9461]], "relaxed_in": "r²SCAN", "starting_structure": "a measured one from the Crystallography Open Database"}, "values": {"highest_mode_slope_cm-1_per_GPa": 6.2, "highest_mode_gruneisen_parameter": 0.6, "least_gruneisen_parameter_of_modes_from_50_cm-1": null, "modes": [{"frequency_cm-1": 61, "symmetry": "Bu", "allowed_in": "infrared", "gruneisen_parameter": -7.4, "slope_cm-1_per_GPa": -5.7, "kinetic_energy_and_motion": "Y 58%, O 29%"}, {"frequency_cm-1": 81, "symmetry": "Bg", "allowed_in": "Raman", "gruneisen_parameter": null, "slope_cm-1_per_GPa": null, "kinetic_energy_and_motion": "Y 57%, O 31%"}, {"frequency_cm-1": 84, "symmetry": "Ag", "allowed_in": "Raman", "gruneisen_parameter": null, "slope_cm-1_per_GPa": null, "kinetic_energy_and_motion": "O 47%, Y 33%, Ge 19%"}, {"frequency_cm-1": 98, "symmetry": "Bu", "allowed_in": "infrared", "gruneisen_parameter": 0.5, "slope_cm-1_per_GPa": 0.6, "kinetic_energy_and_motion": "Y 74%, O 24%"}, {"frequency_cm-1": 103, "symmetry": "Bg", "allowed_in": "Raman", "gruneisen_parameter": 0.5, "slope_cm-1_per_GPa": 0.6, "kinetic_energy_and_motion": "Y 49%, O 31%, Ge 20%"}, {"frequency_cm-1": 104, "symmetry": "Au", "allowed_in": "infrared", "gruneisen_parameter": 0.3, "slope_cm-1_per_GPa": 0.4, "kinetic_energy_and_motion": "Y 69%, O 20%"}, {"frequency_cm-1": 111, "symmetry": "Ag", "allowed_in": "Raman", "gruneisen_parameter": 0.2, "slope_cm-1_per_GPa": 0.3, "kinetic_energy_and_motion": "Y 44%, Ge 28%, O 28%"}, {"frequency_cm-1": 112, "symmetry": "Au", "allowed_in": "infrared", "gruneisen_parameter": -2.2, "slope_cm-1_per_GPa": -3.1, "kinetic_energy_and_motion": "Y 76%, O 22%"}, {"frequency_cm-1": 117, "symmetry": "Ag", "allowed_in": "Raman", "gruneisen_parameter": 5.8, "slope_cm-1_per_GPa": 8.6, "kinetic_energy_and_motion": "Y 66%, O 22%"}, {"frequency_cm-1": 130, "symmetry": "Bg", "allowed_in": "Raman", "gruneisen_parameter": -0.1, "slope_cm-1_per_GPa": -0.2, "kinetic_energy_and_motion": "O 47%, Y 28%, Ge 25%"}, {"frequency_cm-1": 130, "symmetry": "Bu", "allowed_in": "infrared", "gruneisen_parameter": null, "slope_cm-1_per_GPa": null, "kinetic_energy_and_motion": "O 67%, Y 19%"}, {"frequency_cm-1": 137, "symmetry": "Bg", "allowed_in": "Raman", "gruneisen_parameter": 4.2, "slope_cm-1_per_GPa": 7.3, "kinetic_energy_and_motion": "Y 58%, O 22%, Ge 21%"}, {"frequency_cm-1": 141, "symmetry": "Au", "allowed_in": "infrared", "gruneisen_parameter": 0.2, "slope_cm-1_per_GPa": 0.4, "kinetic_energy_and_motion": "Y 59%, O 25%, Ge 16%"}, {"frequency_cm-1": 146, "symmetry": "Bu", "allowed_in": "infrared", "gruneisen_parameter": 1.0, "slope_cm-1_per_GPa": 1.9, "kinetic_energy_and_motion": "Y 59%, O 23%, Ge 18%"}, {"frequency_cm-1": 150, "symmetry": "Au", "allowed_in": "infrared", "gruneisen_parameter": 2.1, "slope_cm-1_per_GPa": 4.0, "kinetic_energy_and_motion": "Ge 40%, O 32%, Y 27%; shifts GeO₄ groups"}, {"frequency_cm-1": 156, "symmetry": "Ag", "allowed_in": "Raman", "gruneisen_parameter": -0.1, "slope_cm-1_per_GPa": -0.2, "kinetic_energy_and_motion": "Ge 41%, Y 39%, O 20%"}, {"frequency_cm-1": 157, "symmetry": "Bg", "allowed_in": "Raman", "gruneisen_parameter": 0.3, "slope_cm-1_per_GPa": 0.6, "kinetic_energy_and_motion": "Y 75%, O 18%"}, {"frequency_cm-1": 170, "symmetry": "Au", "allowed_in": "infrared", "gruneisen_parameter": 2.99, "slope_cm-1_per_GPa": 6.4, "kinetic_energy_and_motion": "O 40%, Y 36%, Ge 24%"}, {"frequency_cm-1": 171, "symmetry": "Ag", "allowed_in": "Raman", "gruneisen_parameter": 1.5, "slope_cm-1_per_GPa": 3.2, "kinetic_energy_and_motion": "Y 79%"}, {"frequency_cm-1": 175, "symmetry": "Bg", "allowed_in": "Raman", "gruneisen_parameter": 1.61, "slope_cm-1_per_GPa": 3.5, "kinetic_energy_and_motion": "Y 53%, O 30%, Ge 17%"}, {"frequency_cm-1": 176, "symmetry": "Ag", "allowed_in": "Raman", "gruneisen_parameter": 0.44, "slope_cm-1_per_GPa": 1.0, "kinetic_energy_and_motion": "Y 66%, O 32%"}, {"frequency_cm-1": 180, "symmetry": "Bg", "allowed_in": "Raman", "gruneisen_parameter": null, "slope_cm-1_per_GPa": null, "kinetic_energy_and_motion": "O 54%, Y 35%"}, {"frequency_cm-1": 185, "symmetry": "Bu", "allowed_in": "infrared", "gruneisen_parameter": 1.45, "slope_cm-1_per_GPa": 3.4, "kinetic_energy_and_motion": "O 36%, Y 35%, Ge 29%"}, {"frequency_cm-1": 188, "symmetry": "Au", "allowed_in": "infrared", "gruneisen_parameter": 0.04, "slope_cm-1_per_GPa": 0.1, "kinetic_energy_and_motion": "O 79%; turns GeO₄ groups"}, {"frequency_cm-1": 191, "symmetry": "Bg", "allowed_in": "Raman", "gruneisen_parameter": 2.38, "slope_cm-1_per_GPa": 5.7, "kinetic_energy_and_motion": "O 53%, Y 35%"}, {"frequency_cm-1": 196, "symmetry": "Bu", "allowed_in": "infrared", "gruneisen_parameter": 3.32, "slope_cm-1_per_GPa": 8.2, "kinetic_energy_and_motion": "O 64%, Y 32%"}, {"frequency_cm-1": 199, "symmetry": "Ag", "allowed_in": "Raman", "gruneisen_parameter": 0.91, "slope_cm-1_per_GPa": 2.3, "kinetic_energy_and_motion": "O 50%, Y 41%"}, {"frequency_cm-1": 205, "symmetry": "Au", "allowed_in": "infrared", "gruneisen_parameter": 1.45, "slope_cm-1_per_GPa": 3.8, "kinetic_energy_and_motion": "O 47%, Y 44%"}, {"frequency_cm-1": 207, "symmetry": "Ag", "allowed_in": "Raman", "gruneisen_parameter": 1.67, "slope_cm-1_per_GPa": 4.4, "kinetic_energy_and_motion": "O 74%"}, {"frequency_cm-1": 209, "symmetry": "Bu", "allowed_in": "infrared", "gruneisen_parameter": 0.85, "slope_cm-1_per_GPa": 2.2, "kinetic_energy_and_motion": "Y 51%, O 33%, Ge 16%"}, {"frequency_cm-1": 210, "symmetry": "Bg", "allowed_in": "Raman", "gruneisen_parameter": 0.29, "slope_cm-1_per_GPa": 0.8, "kinetic_energy_and_motion": "Y 42%, O 32%, Ge 26%"}, {"frequency_cm-1": 224, "symmetry": "Au", "allowed_in": "infrared", "gruneisen_parameter": 0.56, "slope_cm-1_per_GPa": 1.6, "kinetic_energy_and_motion": "Y 48%, O 28%, Ge 24%"}, {"frequency_cm-1": 228, "symmetry": "Ag", "allowed_in": "Raman", "gruneisen_parameter": 1.06, "slope_cm-1_per_GPa": 3.1, "kinetic_energy_and_motion": "Y 61%, O 31%"}, {"frequency_cm-1": 234, "symmetry": "Au", "allowed_in": "infrared", "gruneisen_parameter": 0.91, "slope_cm-1_per_GPa": 2.7, "kinetic_energy_and_motion": "Y 70%, O 20%"}, {"frequency_cm-1": 247, "symmetry": "Bg", "allowed_in": "Raman", "gruneisen_parameter": 0.68, "slope_cm-1_per_GPa": 2.1, "kinetic_energy_and_motion": "Y 67%, O 23%"}, {"frequency_cm-1": 249, "symmetry": "Bu", "allowed_in": "infrared", "gruneisen_parameter": 0.87, "slope_cm-1_per_GPa": 2.8, "kinetic_energy_and_motion": "Y 50%, O 41%"}, {"frequency_cm-1": 262, "symmetry": "Ag", "allowed_in": "Raman", "gruneisen_parameter": 1.29, "slope_cm-1_per_GPa": 4.3, "kinetic_energy_and_motion": "Y 59%, O 26%"}, {"frequency_cm-1": 269, "symmetry": "Bg", "allowed_in": "Raman", "gruneisen_parameter": 0.51, "slope_cm-1_per_GPa": 1.7, "kinetic_energy_and_motion": "O 42%, Y 34%, Ge 24%"}, {"frequency_cm-1": 271, "symmetry": "Bu", "allowed_in": "infrared", "gruneisen_parameter": 1.38, "slope_cm-1_per_GPa": 4.7, "kinetic_energy_and_motion": "O 61%, Y 30%; stretches Y–O"}, {"frequency_cm-1": 280, "symmetry": "Ag", "allowed_in": "Raman", "gruneisen_parameter": 0.82, "slope_cm-1_per_GPa": 2.9, "kinetic_energy_and_motion": "Y 43%, O 37%, Ge 21%"}, {"frequency_cm-1": 282, "symmetry": "Bu", "allowed_in": "infrared", "gruneisen_parameter": 0.31, "slope_cm-1_per_GPa": 1.1, "kinetic_energy_and_motion": "O 44%, Y 31%, Ge 25%; stretches Y–O"}, {"frequency_cm-1": 282, "symmetry": "Au", "allowed_in": "infrared", "gruneisen_parameter": 1.04, "slope_cm-1_per_GPa": 3.7, "kinetic_energy_and_motion": "O 48%, Y 28%, Ge 24%"}, {"frequency_cm-1": 289, "symmetry": "Bg", "allowed_in": "Raman", "gruneisen_parameter": 0.16, "slope_cm-1_per_GPa": 0.6, "kinetic_energy_and_motion": "O 43%, Y 32%, Ge 24%"}, {"frequency_cm-1": 289, "symmetry": "Bu", "allowed_in": "infrared", "gruneisen_parameter": 1.71, "slope_cm-1_per_GPa": 6.2, "kinetic_energy_and_motion": "O 77%, Y 18%; stretches Y–O"}, {"frequency_cm-1": 290, "symmetry": "Au", "allowed_in": "infrared", "gruneisen_parameter": 0.29, "slope_cm-1_per_GPa": 1.1, "kinetic_energy_and_motion": "O 57%, Ge 22%, Y 21%"}, {"frequency_cm-1": 299, "symmetry": "Ag", "allowed_in": "Raman", "gruneisen_parameter": 0.14, "slope_cm-1_per_GPa": 0.5, "kinetic_energy_and_motion": "O 54%, Ge 26%, Y 20%"}, {"frequency_cm-1": 313, "symmetry": "Au", "allowed_in": "infrared", "gruneisen_parameter": 1.83, "slope_cm-1_per_GPa": 7.2, "kinetic_energy_and_motion": "O 85%"}, {"frequency_cm-1": 321, "symmetry": "Ag", "allowed_in": "Raman", "gruneisen_parameter": 1.47, "slope_cm-1_per_GPa": 6.0, "kinetic_energy_and_motion": "O 78%"}, {"frequency_cm-1": 322, "symmetry": "Bg", "allowed_in": "Raman", "gruneisen_parameter": 0.86, "slope_cm-1_per_GPa": 3.5, "kinetic_energy_and_motion": "O 90%; bends GeO₄ groups"}, {"frequency_cm-1": 326, "symmetry": "Bu", "allowed_in": "infrared", "gruneisen_parameter": 0.81, "slope_cm-1_per_GPa": 3.3, "kinetic_energy_and_motion": "O 72%, Ge 16%; bends GeO₄ groups"}, {"frequency_cm-1": 334, "symmetry": "Au", "allowed_in": "infrared", "gruneisen_parameter": 1.25, "slope_cm-1_per_GPa": 5.3, "kinetic_energy_and_motion": "O 89%; stretches Y–O"}, {"frequency_cm-1": 335, "symmetry": "Bg", "allowed_in": "Raman", "gruneisen_parameter": 0.74, "slope_cm-1_per_GPa": 3.1, "kinetic_energy_and_motion": "O 94%; stretches Y–O"}, {"frequency_cm-1": 348, "symmetry": "Ag", "allowed_in": "Raman", "gruneisen_parameter": 0.59, "slope_cm-1_per_GPa": 2.6, "kinetic_energy_and_motion": "O 94%; stretches Y–O"}, {"frequency_cm-1": 353, "symmetry": "Bu", "allowed_in": "infrared", "gruneisen_parameter": 0.64, "slope_cm-1_per_GPa": 2.9, "kinetic_energy_and_motion": "O 86%; stretches Y–O"}, {"frequency_cm-1": 363, "symmetry": "Bg", "allowed_in": "Raman", "gruneisen_parameter": 1.33, "slope_cm-1_per_GPa": 6.1, "kinetic_energy_and_motion": "O 91%; stretches Y–O"}, {"frequency_cm-1": 364, "symmetry": "Ag", "allowed_in": "Raman", "gruneisen_parameter": 0.26, "slope_cm-1_per_GPa": 1.2, "kinetic_energy_and_motion": "O 94%; stretches Y–O"}, {"frequency_cm-1": 367, "symmetry": "Au", "allowed_in": "infrared", "gruneisen_parameter": 0.05, "slope_cm-1_per_GPa": 0.2, "kinetic_energy_and_motion": "O 86%; stretches Y–O"}, {"frequency_cm-1": 377, "symmetry": "Bu", "allowed_in": "infrared", "gruneisen_parameter": -0.13, "slope_cm-1_per_GPa": -0.6, "kinetic_energy_and_motion": "O 86%; bends GeO₄ groups"}, {"frequency_cm-1": 381, "symmetry": "Ag", "allowed_in": "Raman", "gruneisen_parameter": 1.07, "slope_cm-1_per_GPa": 5.2, "kinetic_energy_and_motion": "O 95%; stretches Y–O"}, {"frequency_cm-1": 388, "symmetry": "Bg", "allowed_in": "Raman", "gruneisen_parameter": 0.48, "slope_cm-1_per_GPa": 2.3, "kinetic_energy_and_motion": "O 90%; bends GeO₄ groups"}, {"frequency_cm-1": 396, "symmetry": "Au", "allowed_in": "infrared", "gruneisen_parameter": 0.47, "slope_cm-1_per_GPa": 2.4, "kinetic_energy_and_motion": "O 95%; stretches Y–O"}, {"frequency_cm-1": 398, "symmetry": "Bu", "allowed_in": "infrared", "gruneisen_parameter": 0.7, "slope_cm-1_per_GPa": 3.5, "kinetic_energy_and_motion": "O 76%, Ge 21%; bends GeO₄ groups"}, {"frequency_cm-1": 403, "symmetry": "Bg", "allowed_in": "Raman", "gruneisen_parameter": 0.7, "slope_cm-1_per_GPa": 3.5, "kinetic_energy_and_motion": "O 83%; bends GeO₄ groups"}, {"frequency_cm-1": 417, "symmetry": "Ag", "allowed_in": "Raman", "gruneisen_parameter": 0.39, "slope_cm-1_per_GPa": 2.1, "kinetic_energy_and_motion": "O 83%; bends GeO₄ groups"}, {"frequency_cm-1": 426, "symmetry": "Au", "allowed_in": "infrared", "gruneisen_parameter": 0.15, "slope_cm-1_per_GPa": 0.8, "kinetic_energy_and_motion": "O 84%; bends GeO₄ groups"}, {"frequency_cm-1": 442, "symmetry": "Au", "allowed_in": "infrared", "gruneisen_parameter": 0.74, "slope_cm-1_per_GPa": 4.1, "kinetic_energy_and_motion": "O 80%; bends GeO₄ groups"}, {"frequency_cm-1": 444, "symmetry": "Bu", "allowed_in": "infrared", "gruneisen_parameter": 0.39, "slope_cm-1_per_GPa": 2.2, "kinetic_energy_and_motion": "O 91%; bends GeO₄ groups"}, {"frequency_cm-1": 450, "symmetry": "Bg", "allowed_in": "Raman", "gruneisen_parameter": 0.23, "slope_cm-1_per_GPa": 1.3, "kinetic_energy_and_motion": "O 87%; bends GeO₄ groups"}, {"frequency_cm-1": 451, "symmetry": "Ag", "allowed_in": "Raman", "gruneisen_parameter": 0.57, "slope_cm-1_per_GPa": 3.2, "kinetic_energy_and_motion": "O 86%; bends GeO₄ groups"}, {"frequency_cm-1": 455, "symmetry": "Ag", "allowed_in": "Raman", "gruneisen_parameter": 0.64, "slope_cm-1_per_GPa": 3.7, "kinetic_energy_and_motion": "O 90%; bends GeO₄ groups"}, {"frequency_cm-1": 479, "symmetry": "Bu", "allowed_in": "infrared", "gruneisen_parameter": null, "slope_cm-1_per_GPa": null, "kinetic_energy_and_motion": "O 96%; bends GeO₄ groups"}, {"frequency_cm-1": 485, "symmetry": "Bg", "allowed_in": "Raman", "gruneisen_parameter": 0.54, "slope_cm-1_per_GPa": 3.3, "kinetic_energy_and_motion": "O 88%; bends GeO₄ groups"}, {"frequency_cm-1": 501, "symmetry": "Au", "allowed_in": "infrared", "gruneisen_parameter": 0.25, "slope_cm-1_per_GPa": 1.6, "kinetic_energy_and_motion": "O 93%; bends GeO₄ groups"}, {"frequency_cm-1": 524, "symmetry": "Bu", "allowed_in": "infrared", "gruneisen_parameter": 0.79, "slope_cm-1_per_GPa": 5.2, "kinetic_energy_and_motion": "O 94%; stretches Y–O"}, {"frequency_cm-1": 546, "symmetry": "Bg", "allowed_in": "Raman", "gruneisen_parameter": 0.96, "slope_cm-1_per_GPa": 6.6, "kinetic_energy_and_motion": "O 95%; stretches Y–O"}, {"frequency_cm-1": 562, "symmetry": "Au", "allowed_in": "infrared", "gruneisen_parameter": 0.4, "slope_cm-1_per_GPa": 2.8, "kinetic_energy_and_motion": "O 93%; stretches Y–O"}, {"frequency_cm-1": 577, "symmetry": "Ag", "allowed_in": "Raman", "gruneisen_parameter": 0.68, "slope_cm-1_per_GPa": 4.9, "kinetic_energy_and_motion": "O 97%; stretches Y–O"}, {"frequency_cm-1": 709, "symmetry": "Bu", "allowed_in": "infrared", "gruneisen_parameter": null, "slope_cm-1_per_GPa": null, "kinetic_energy_and_motion": "O 86%; stretches Ge–O antisymmetrically"}, {"frequency_cm-1": 726, "symmetry": "Au", "allowed_in": "infrared", "gruneisen_parameter": null, "slope_cm-1_per_GPa": null, "kinetic_energy_and_motion": "O 85%; stretches Ge–O antisymmetrically"}, {"frequency_cm-1": 728, "symmetry": "Bg", "allowed_in": "Raman", "gruneisen_parameter": 0.52, "slope_cm-1_per_GPa": 4.8, "kinetic_energy_and_motion": "O 88%; stretches Ge–O antisymmetrically"}, {"frequency_cm-1": 731, "symmetry": "Bu", "allowed_in": "infrared", "gruneisen_parameter": null, "slope_cm-1_per_GPa": null, "kinetic_energy_and_motion": "O 83%, Ge 17%; stretches Ge–O antisymmetrically"}, {"frequency_cm-1": 736, "symmetry": "Ag", "allowed_in": "Raman", "gruneisen_parameter": 0.59, "slope_cm-1_per_GPa": 5.5, "kinetic_energy_and_motion": "O 87%; stretches Ge–O antisymmetrically"}, {"frequency_cm-1": 747, "symmetry": "Au", "allowed_in": "infrared", "gruneisen_parameter": 0.59, "slope_cm-1_per_GPa": 5.5, "kinetic_energy_and_motion": "O 85%; stretches Ge–O antisymmetrically"}, {"frequency_cm-1": 778, "symmetry": "Au", "allowed_in": "infrared", "gruneisen_parameter": 0.84, "slope_cm-1_per_GPa": 8.2, "kinetic_energy_and_motion": "O 83%, Ge 17%; stretches Ge–O antisymmetrically"}, {"frequency_cm-1": 778, "symmetry": "Ag", "allowed_in": "Raman", "gruneisen_parameter": 0.56, "slope_cm-1_per_GPa": 5.5, "kinetic_energy_and_motion": "O 85%, Ge 15%; stretches Ge–O antisymmetrically"}, {"frequency_cm-1": 787, "symmetry": "Bu", "allowed_in": "infrared", "gruneisen_parameter": 0.69, "slope_cm-1_per_GPa": 6.8, "kinetic_energy_and_motion": "O 91%; stretches Ge–O"}, {"frequency_cm-1": 790, "symmetry": "Ag", "allowed_in": "Raman", "gruneisen_parameter": null, "slope_cm-1_per_GPa": null, "kinetic_energy_and_motion": "O 85%; stretches Ge–O antisymmetrically"}, {"frequency_cm-1": 799, "symmetry": "Bg", "allowed_in": "Raman", "gruneisen_parameter": null, "slope_cm-1_per_GPa": null, "kinetic_energy_and_motion": "O 85%, Ge 15%; stretches Ge–O antisymmetrically"}, {"frequency_cm-1": 805, "symmetry": "Bu", "allowed_in": "infrared", "gruneisen_parameter": 0.76, "slope_cm-1_per_GPa": 7.7, "kinetic_energy_and_motion": "O 93%; stretches Ge–O"}, {"frequency_cm-1": 807, "symmetry": "Au", "allowed_in": "infrared", "gruneisen_parameter": 0.56, "slope_cm-1_per_GPa": 5.7, "kinetic_energy_and_motion": "O 99%; stretches Ge–O symmetrically"}, {"frequency_cm-1": 815, "symmetry": "Bg", "allowed_in": "Raman", "gruneisen_parameter": 0.53, "slope_cm-1_per_GPa": 5.5, "kinetic_energy_and_motion": "O 98%; stretches Ge–O"}, {"frequency_cm-1": 818, "symmetry": "Ag", "allowed_in": "Raman", "gruneisen_parameter": null, "slope_cm-1_per_GPa": null, "kinetic_energy_and_motion": "O 99%; stretches Ge–O symmetrically"}, {"frequency_cm-1": 821, "symmetry": "Bg", "allowed_in": "Raman", "gruneisen_parameter": 0.6, "slope_cm-1_per_GPa": 6.2, "kinetic_energy_and_motion": "O 85%; stretches Ge–O antisymmetrically"}], "bulk_modulus_GPa": 79, "percent_change_of_axes_for_1_percent_of_volume": {"a": 0.08, "b": 0.43, "c": 0.44}}, "ground_state": {"method": "r²SCAN", "program": "dft", "energy_above_hull_meV_per_atom": 0, "magnetic_order": "none"}, "notes_on_the_results": {"notes": ["The lines at 81, 84, 130, 180, 479, 709, 726, 731, 790, 799 and 818 cm⁻¹ move too unevenly on the two sides to have a single slope. Squeezing and stretching give Grüneisen parameters of 0.69 and −4.20 at 81 cm⁻¹; 4.07 and −3.89 at 84 cm⁻¹; 2.49 and 0.81 at 130 cm⁻¹; 2.19 and 1.28 at 180 cm⁻¹; −0.30 and 0.02 at 479 cm⁻¹; 0.31 and 0.54 at 709 cm⁻¹; 0.17 and 0.54 at 726 cm⁻¹; 0.17 and 0.41 at 731 cm⁻¹; −0.03 and 0.37 at 790 cm⁻¹; −0.38 and −0.01 at 799 cm⁻¹; 0.20 and 0.48 at 818 cm⁻¹. Any other figure for such a line is the mean of the two sides', and counts as no value.", "A separate calculation of its harmonic spectrum, by frozen waves, found no imaginary mode at its own wavevectors."]}, "run_times": {"this_property": ["r²SCAN relaxation in a fixed cell, 9 runs (32 atoms, 100 k-points): from 31 s to 52 s (both of those: 4 steps) on 16 vCPUs (AMD EPYC), summing to 6.1 min.", "r²SCAN DFPT Γ-point phonons with their ground state, 3 runs (32 atoms, 24 k-points): 51 s to 2.4 min each on 16 vCPUs (AMD EPYC), summing to 4.5 min.", "Together these used 2.8 vCPU-hours."]}}